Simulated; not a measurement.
{"formula": "Zr6NbRh5", "space_group": "Immm", "property": "plasma frequency and Fermi velocity", "method": {"name": "r²SCAN", "program": "The DFT code and BoltzTraP2 26.3.1", "known_error": "In our tests on 28 metals, its plasma frequencies missed the measured ones by 13% in the median and were mostly too high, most of all in the magnets Fe and FeSn, at 1.7 and 2.6 times the measured."}, "notes": ["BoltzTraP2 interpolated the bands from 2800 irreducible k-points. The sums over the Fermi surface are at 300 K, without spin–orbit coupling. The plasma frequency is Drude's, unscreened. All electrons are taken to have one mean free path λ, which isn't calculated. Correlations that make electrons heavier are left out."], "structure": {"cell": {"a": 4.635, "b": 6.692, "c": 13.854}, "sites": [["Zr", "4g", 0, 0.2516, 0], ["Zr", "8l", 0, 0.2495, 0.3327], ["Nb", "2b", 0, 0.5, 0.5], ["Rh", "2c", 0.5, 0.5, 0], ["Rh", "4i", 0, 0, 0.168], ["Rh", "4j", 0.5, 0, 0.3313]], "relaxed_in": "r²SCAN", "starting_structure": "a calculated one from the Alexandria database"}, "values": {"plasma_frequency_eV": 3.58, "rms_fermi_velocity_1e5_m_per_s": 3.4, "resistivity_times_mean_free_path_1e-16_ohm_m2": 14.3, "lowest_plasma_frequency_eV": 3.14, "highest_plasma_frequency_eV": 4.02, "resistivity_times_mean_free_path_along_best_axis_1e-16_ohm_m2": 11.9, "resistivity_times_mean_free_path_along_worst_axis_1e-16_ohm_m2": 17.9}, "ground_state": {"method": "r²SCAN", "program": "dft", "energy_above_hull_meV_per_atom": 41, "magnetic_order": "none"}, "notes_on_the_results": {"notes": ["The plasma frequency is 4.02 eV along b, 3.54 along a and 3.14 along c, with a root mean square of 3.58. On their own k-mesh, these sums have 0.76 states per eV and atom at the Fermi level.", "The resistivity times λ is 11.9 × 10⁻¹⁶ Ω m² along b, 14.1 along a and 17.9 along c, with a harmonic mean of 14.3."]}, "run_times": {"this_property": ["r²SCAN single point with band energies, 12 runs (12 atoms, 192 k-points): from 13 s (bands at 66 k-points) to 39 s (bands at 933 k-points) on 16 vCPUs, summing to 5.3 min.", "BoltzTraP2, band interpolation and Boltzmann transport, 5 runs (12 atoms, 9 bands): from 4 s (66 irreducible k-points) to 61 s (2,800 irreducible k-points) on 4 vCPUs (AMD EPYC), summing to 86 s.", "Together these used 90 vCPU-minutes."]}}